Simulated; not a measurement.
{"formula": "Ca3Co4As4", "space_group": "I-43m", "property": "magnetocrystalline anisotropy and orbital moments", "method": {"name": "r²SCAN with spin–orbit coupling, by second variation with a local stand-in for r²SCAN's exchange–correlation kernel in the spins' response", "program": "dft", "known_error": "We haven't tested its orbital moments against measurements."}, "notes": ["Orbital moments are means over a site's atoms, within atomic spheres, in second variation, and positive where parallel to the atom's spin.", "The finest k-mesh has 125 points, with 207 empty bands and a smearing of 0.1 eV.", "The remaining notes are on the crystal's structure and ground state.", "r²SCAN puts the magnetic metals Cr, Fe and Co too low in energy beside many of their compounds, so one that has been made can seem unstable, most of all where that element is among its competing phases.", "r²SCAN can give a metal moments that are too large, or that the real one lacks, and can choose the wrong order."], "values": {"anisotropy_constant_MJ_per_m3": null, "orbital_moments_μB": {"spins along a": {"Co": 0.038}}}, "structure": {"cell": {"a": 7.257}, "sites": [["Ca", "6b", 0, 0.5, 0.5], ["Co", "8c", 0.1293, 0.1293, 0.1293], ["As", "8c", 0.312, 0.312, 0.312]], "relaxed_in": "r²SCAN", "starting_structure": "a calculated one from the Alexandria database"}, "ground_state": {"method": "r²SCAN", "program": "dft", "energy_above_hull_meV_per_atom": 77, "magnetic_order": "antiferromagnetic"}, "notes_on_the_results": {"notes": ["In the calculated order, spins are parallel out to 2.65 Å, and opposed in all of the Co–Co pairs at 4.39 Å and in none at 5.70 Å. The real crystal's pattern can be another.", "Spin–orbit coupling is added to the collinear state by second variation. In r²SCAN the spin moments within atomic spheres are Co ±1.05 μB.", "The crystal and its order are cubic, so to second order in the coupling no direction is favoured. The fourth-order constant that is left isn't calculated. In a metal it is usually some hundredths of a MJ/m³, but can be much more where an atom has a large orbital moment."]}, "run_times": {"this_property": ["r²SCAN single point with force-theorem magnetic anisotropy (22 atoms, 5×5×5 k-mesh, spin-polarised): 76 s on 16 vCPUs (AMD EPYC)."]}}